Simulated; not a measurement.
{"formula": "KInBr4", "space_group": "Pnna", "property": "dielectric response", "method": {"name": "r²SCAN perturbation theory for the field, and r²SCAN+rVV10 finite displacements for the vibrations, at 0 K", "program": "dft", "known_error": "In our tests against measurements, in r²SCAN, electronic permittivities of main-group and closed-shell compounds were typically 4% too high (65 crystals), and static ones under 20 were 4% off (85, mostly measured at room temperature)."}, "notes": ["The indices and the reflectance, at normal incidence, hold well below the gap and above the vibrations, and the polarisability is by Clausius and Mossotti's relation. A single permittivity is a mean over directions, and the single index and the reflectance follow from the mean electronic permittivity. The principal indices are listed lowest first, and the birefringence is their spread.", "Tensors have x along a and y in the plane of a and b, and a Born tensor is that of the atom at its site's listed position, with a row for each direction of the field. An element's sites are numbered in the structure's order.", "The listed frequencies are harmonic, at Γ and transverse, with each degenerate set given once. Stability away from Γ wasn't calculated.", "The remaining notes are on the crystal's structure and ground state.", "The gap of a halide in r²SCAN+rVV10 is typically 25 to 35% too narrow, by our tests."], "values": {"static_permittivity": 5.5, "electronic_permittivity": 3.04, "ionic_permittivity": 2.46, "refractive_index": 1.74, "principal_refractive_indices": [1.737, 1.744, 1.752], "birefringence": 0.015, "reflectance_below_the_gap": 0.074, "electronic_polarisability_Å3_per_formula_unit": 20.0, "static_permittivity_tensor": [[5.75, 0, 0], [0, 5.71, 0], [0, 0, 5.05]], "electronic_permittivity_tensor": [[3.07, 0, 0], [0, 3.04, 0], [0, 0, 3.02]], "born_charges_e": [{"site": "K", "mean": 1.23, "tensor": [[1.36, 0, 0], [0, 1.18, -0.18], [0, -0.15, 1.16]]}, {"site": "In", "mean": 2.57, "tensor": [[2.74, 0.12, 0], [0.06, 2.51, 0], [0, 0, 2.45]]}, {"site": "Br1", "mean": -0.98, "tensor": [[-1.32, -0.16, -0.4], [-0.24, -0.78, -0.16], [-0.46, -0.12, -0.82]]}, {"site": "Br2", "mean": -0.92, "tensor": [[-0.73, 0.17, 0.02], [0.19, -1.06, -0.33], [0.04, -0.36, -0.98]]}], "infrared_active_frequencies_cm-1": [31, 32, 43, 44, 47, 50, 54, 55, 57, 63, 71, 73, 81, 92, 99, 110, 113, 117, 117, 194, 216, 224, 226, 242, 243], "permittivity_that_each_adds": [0.12, 0.21, 0.02, 0.02, 0.21, 0.13, 0.07, 0.01, 0.06, 0.15, 0.0, 0.06, 0.02, 0.02, 0.18, 0.2, 0.16, 0.36, 0.05, 0.0, 0.08, 0.12, 0.13, 0.04, 0.04], "other_optical_frequencies_cm-1": [22, 23, 28, 29, 33, 34, 37, 41, 42, 49, 49, 49, 50, 59, 63, 64, 64, 65, 68, 69, 74, 78, 79, 80, 81, 89, 96, 106, 108, 112, 117, 119, 120, 120, 191, 192, 194, 218, 220, 225, 229, 238, 240, 247], "highest_polar_longitudinal_frequency_cm-1": 252}, "structure": {"cell": {"a": 7.864, "b": 10.199, "c": 10.325}, "sites": [["K", "4d", 0.177, 0.25, 0.25], ["In", "4c", 0.25, 0, 0.6793], ["Br", "8e", 0.0049, 0.546, 0.3208], ["Br", "8e", 0.1521, 0.6923, 0.9549]], "relaxed_in": "r²SCAN+rVV10", "starting_structure": "a measured one from the Crystallography Open Database"}, "ground_state": {"method": "r²SCAN+rVV10", "program": "dft", "energy_above_hull_meV_per_atom": 0, "magnetic_order": "none"}, "notes_on_the_results": {"notes": ["Of the 2.46 that the ions add to the mean permittivity, 0.36 comes from the vibration at 117 cm⁻¹ (kinetic energy 85% K and 15% Br), 0.21 from that at 32 cm⁻¹ (87% Br and 11% In) and 0.21 from that at 47 cm⁻¹ (68% Br and 31% In). The lowest vibration that adds 0.1 or more is at 31 cm⁻¹ (88% Br and 10% In), and adds 0.12. The polar vibrations' mean frequency, weighted by what each adds and taken over inverse squares, is 60 cm⁻¹.", "The lowest optical vibration's kinetic energy is 72% Br and 27% In, and the highest one's 51% In and 49% Br.", "The structure's symmetry forbids piezoelectricity."]}, "run_times": {"this_property": ["r²SCAN+rVV10 finite-difference Γ-point phonons with their ground state (24 atoms, 3×3×3 k-mesh): 92 s on 16 vCPUs (AMD EPYC).", "r²SCAN DFPT permittivity and Born charges with their ground state (24 atoms, 3×3×3 k-mesh, further k-points of its own for the field's response): 29 s on 16 vCPUs (AMD EPYC).", "Together these used 32 vCPU-minutes."]}}